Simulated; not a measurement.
{"molecule": "C2F2", "what": "The cross section and rate for the ionisation of difluoroacetylene by electrons, with its polarisability, in the gas", "formula": "C2F2", "smiles": "FC#CF", "about": "Each species is calculated as one molecule in vacuum, in its lowest form found. Molecules are chosen to fill series, and some have never been made.", "series": ["The ions of unsaturated perfluorocarbons, in the gas"], "method": {"structure": "The lowest form found of the neutral, a singlet, from starts that the learned potential OrbMol-v2 proposed. It was relaxed in ωB97X-D3(BJ), in PySCF.", "cross_section": "The binary-encounter-Bethe (BEB) model of Kim and Rudd (Phys. Rev. A 50, 3954), a formula with no fitted constant, on the binding and kinetic energies of Hartree–Fock orbitals from PySCF 2.15.1. Those are in def2-TZVP. The level with the largest share (99%) of the orbital that ωB97X-D3(BJ)'s ion lacks is moved to ωB97M-V's vertical ionisation energy, as is any that lies above that, and the others keep Hartree–Fock's energies, which are often too deep. The rates depend strongly on those levels, so they're rougher than the peak. It's the total over all the ions that a collision gives, but leaves out excitation followed by autoionisation. Orbitals of like energies are listed together.", "on_G₀W₀'s_levels": "The same sum, on ωB97X-D3(BJ)'s orbitals in that basis, with their binding energies from PySCF's G₀W₀ (density-fitted, by analytic continuation), and with no level moved. Each estimates a band of the photoelectron spectrum, without spin–orbit coupling, though beyond about 20 eV a real band often breaks up into satellites. Levels that DFT puts deeper than 40 eV only keep DFT's energies, and are marked so. A level's make-up is Löwdin's, in the free atoms' orbitals.", "dipole_and_polarisability": "ωB97M-V without its VV10 term, in PySCF, with all electrons in x2c-TZVPPall and diffuse functions. The polarisability is the electronic part alone, from the dipole in small static fields."}, "checks_against_measurements": ["On 13 measured peak cross sections of main-group molecules (etchants, CO2 and halides of Si, Ga, Ge and Sn), BEB on Hartree–Fock's levels is off by a mean of 1.54 Å² (20.6%), and it misses the limits that were set beforehand (20% in values, 50% in their differences, and 85% of those with the right sign). Its mean signed error is -9.8%, and its largest is 3.71 Å². Its differences between related molecules are 38% off, and 10 of the 11 that are clearly not zero have the right sign. On those 13, BEB on G₀W₀'s levels is off by 22.7%, and misses the limits too. On 7 more (alcohols, oxides of nitrogen and C2H2), which are too few to judge, the two are off by 12.5% and 20.6%, or 16.1% and 19.5% with a rough value for SiMe4.", "The rates, and the cross sections away from the peak, aren't checked.", "On 240 measured photoelectron bands up to 20 eV, of 50 small closed-shell molecules with no metal (matched in order), G₀W₀ is off by a mean of 0.24 eV (1.6%) and at most 1.0 eV, which passes the limit of 3% that was set beforehand. On 58 measured first bands of closed shells, many with heavy atoms, G₀W₀ is off by a mean of 0.15 eV (1.3%) and at most 0.5 eV, which passes the limit of 3% that was set beforehand. Radicals' aren't checked.", "On 16 measured polarisabilities (of hydrides, halides, three metallocenes and OsO4), ωB97M-V is off by a mean of 0.31 Å³ (3.6%), which passes the limit of 6% that was set beforehand, as do its trends. Its mean signed error is -2.2%, and its largest is 0.93 Å³. Its differences between related molecules are 11% off, and 23 of the 23 that are clearly not zero have the right sign."], "vertical_ionisation_energy_eV": {"ωB97M-V": 11.19, "PBE0-D3(BJ)": 11.17, "r²SCAN-D4": 10.99, "B2GP-PLYP-D3(BJ)": 11.35, "CCSD(T)": 11.46}, "Hartree–Fock_orbitals_[binding_eV,kinetic_eV,electrons]": [[11.6, 45.4, 4, "moved to the ionisation energy"], [20.4, 84.3, 4], [20.9, 76.8, 4], [22.6, 78.0, 2], [23.8, 81.4, 2], [29.2, 57.5, 2], [46.3, 101.6, 4], [308.7, 435.9, 4], [717.9, 1013.4, 4]], "BEB_cross_section_Å²": {"12 eV": 0.13, "15 eV": 0.631, "20 eV": 1.31, "30 eV": 2.75, "50 eV": 4.39, "70 eV": 5.02, "100 eV": 5.23, "200 eV": 4.61, "500 eV": 2.96, "1000 eV": 1.86}, "its_peak": {"eV": 100, "Å²": 5.23}, "BEB_rate_coefficient_for_Maxwellian_electrons_m³_per_s": {"kT = 2 eV": {"value": 8.6e-17, "with_the_methods'_highest_and_lowest_ionisation_energies": [7.2e-17, 9.8e-17]}, "kT = 3 eV": {"value": 7.5e-16, "with_the_methods'_highest_and_lowest_ionisation_energies": [6.6e-16, 8.2e-16]}, "kT = 5 eV": {"value": 5.1e-15, "with_the_methods'_highest_and_lowest_ionisation_energies": [4.7e-15, 5.4e-15]}, "kT = 10 eV": {"value": 2.8e-14, "with_the_methods'_highest_and_lowest_ionisation_energies": [2.7e-14, 3e-14]}}, "on_G₀W₀'s_levels": {"G₀W₀_levels_[binding_eV,kinetic_eV,electrons,make-up]": [[11.4, 52.8, 4, "69% C 2p, 25% F 2p"], [17.9, 83.6, 4, "92% F 2p"], [18.5, 72.0, 4, "74% F 2p, 24% C 2p"], [20.8, 80.9, 2, "69% F 2p, 20% C 2p"], [21.7, 84.7, 2, "74% F 2p"], [25.9, 59.5, 2, "56% C 2s, 30% C 2p"], [40.2, 101.6, 4, "76% F 2s"], [282.3, 435.4, 4, "99% C 1s", "DFT's"], [676.0, 1012.8, 4, "100% F 1s", "DFT's"]], "BEB_cross_section_Å²": {"12 eV": 0.0863, "15 eV": 0.524, "20 eV": 1.27, "30 eV": 2.95, "50 eV": 4.75, "70 eV": 5.44, "100 eV": 5.68, "200 eV": 5.01, "500 eV": 3.22, "1000 eV": 2.03}, "its_peak": {"eV": 100, "Å²": 5.68}, "BEB_rate_coefficient_for_Maxwellian_electrons_m³_per_s": {"kT = 2 eV": 7.1e-17, "kT = 3 eV": 6.6e-16, "kT = 5 eV": 4.9e-15, "kT = 10 eV": 3e-14}, "agreement": "Its first level, at 11.38 eV, is 2% above ωB97M-V's vertical ionisation energy. Its peak is 9% above that on Hartree–Fock's levels, and its rate at kT = 3 eV is 12% below theirs."}, "in_ωB97M-V": {"dipole_moment_D": 0.0, "mean_polarisability_Å³": 3.61}, "atoms_in_ωB97X-D3(BJ)_Å": "F 0.000 0.000 0.000; C 1.279 -0.120 0.066; C 2.456 -0.228 0.125; F 3.734 -0.348 0.192", "run_times": ["ωB97X-D3(BJ) relaxations of a neutral species, with its vibrations, and its single points in four functionals and with spin–orbit coupling, and its ions at that structure, its Hartree–Fock orbitals and its dipole in small fields, in PySCF (4 atoms): 105 s on 4 vCPUs (Intel Xeon).", "ωB97X-D3(BJ) single points of a neutral and its cation, with the neutral's Hartree–Fock orbitals and G0W0 levels, in PySCF (4 atoms): 10 s on 4 vCPUs (AMD EPYC)."]}